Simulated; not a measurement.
{"formula": "SmZrF7", "space_group": "P2_1/c", "property": "orbital make-up of the electronic states", "method": {"name": "r²SCAN, with Löwdin's projections of the states", "program": "our DFT code", "known_error": "In our tests on 61 crystals, our DFT code and VASP agreed within 0.05 eV on a centre and 1 point on a share nine times in ten, but another choice of orbitals often changes a share by 10 to 60% of itself, and typically moves a centre by 0.1 eV, or by 0.3 for an early metal's d and 0.7 for a metal's p."}, "notes": ["Our DFT code projects the states on free atoms' orbitals, made orthogonal by Löwdin's method, and our own script averages over energy, so counts and shares are approximate.", "A shell's centre is the mean energy of the middle 80% of its filled states, over all its element's atoms, and its marks are the means around their 10% and 90% points. Its count includes its share of the bonds, so a formally empty shell has one too.", "What a shell has below the lowest energy that is counted, as in the 2s bands of N, O and F, is left out, so its count can be short.", "Energies are from the valence-band top, and states are counted down to −12 eV. A shell may have gaps between its marks, so its centre is a mean and needn't be a level. Weight in a distant band can pull a mark far out, and the centre too.", "The shares of the highest filled and the lowest empty state are means over any states that are degenerate with them. Those within 0.3 eV can differ, since a flatter band nearby can outweigh that state.", "The rest of the states lies in shells that aren't named, such as most elements' outer s, or in no orbital, as between the atoms. Most metals' empty p shells aren't projected on, so their neighbours' counts and shares take in part of that weight.", "The d shell of Sm is wide enough to take in part of the neighbours' states, so its weight in the filled states can be too high.", "The remaining notes are on the crystal's structure and ground state.", "Sm is calculated as trivalent, with its 4f electrons held in the core, so their moment and levels are left out. Its PAW file is pslibrary's, regenerated with an added f projector that was set by agreement with VASP.", "Sm's empty 4f level may really lie below the conduction band, and narrow the gap.", "The gap in r²SCAN is usually too narrow, unless a real 4f level lies inside it."], "values": {"filled_shells": {"Sm 5d": {"electrons_per_atom": 0.9, "centre_eV": -2.21, "lower_mark_eV": -3.3, "upper_mark_eV": -0.9}, "Zr 4d": {"electrons_per_atom": 1.5, "centre_eV": -2.68, "lower_mark_eV": -3.4, "upper_mark_eV": -1.7}, "F 2p": {"electrons_per_atom": 5.5, "centre_eV": -1.48, "lower_mark_eV": -2.9, "upper_mark_eV": -0.4}}, "shares_within_0.3_eV_of_the_valence_band_top_percent": {"F 2p": 98, "Sm 5d": 1, "the rest": 1}, "shares_within_0.3_eV_of_the_conduction_band_bottom_percent": {"Zr 4d": 81, "F 2p": 13, "Sm 5d": 3, "the rest": 3}, "shares_of_the_highest_filled_state_percent": {"F 2p": 99, "the rest": 1}, "shares_of_the_lowest_empty_state_percent": {"Zr 4d": 77, "Sm 5d": 11, "F 2p": 10, "the rest": 2}}, "structure": {"cell": {"a": 9.145, "b": 5.727, "c": 12.311, "beta": 117.97}, "sites": [["Sm", "4e", 0.1862, 0.2423, 0.2663], ["Zr", "4e", 0.2731, 0.7451, 0.0441], ["F", "4e", 0.0253, 0.7391, 0.9428], ["F", "4e", 0.0339, 0.587, 0.733], ["F", "4e", 0.2554, 0.5418, 0.172], ["F", "4e", 0.2689, 0.02, 0.1444], ["F", "4e", 0.28, 0.0474, 0.4541], ["F", "4e", 0.2861, 0.5414, 0.4194], ["F", "4e", 0.4785, 0.2318, 0.3612]], "relaxed_in": "r²SCAN", "starting_structure": "a calculated one from the Materials Project"}, "ground_state": {"method": "r²SCAN", "program": "our DFT code", "energy_above_hull_meV_per_atom": 21, "magnetic_order_without_4f_moments": "none"}, "run_times": {"this_property": ["Our DFT code, r²SCAN single point with density of states (36 atoms, 45 k-points, 350-point k-mesh for the density of states): 3.1 min on 16 vCPUs (Intel Xeon)."]}}